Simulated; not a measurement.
{"formula": "Nb2Co2InSb", "space_group": "I-42d", "property": "infrared spectrum", "method": {"name": "r²SCAN, from the harmonic vibrations at Γ and the Born charges", "program": "dft", "known_error": "In our tests of r²SCAN on 200 measured infrared and Raman lines of 41 crystals, half of the frequencies were within 1.6% and nine in ten within 7%, soft ones worst, but no intensity was compared with a measurement."}, "notes": ["By symmetry, the optical modes are 2A1 + 4B1, seen in Raman spectra alone; 4B2 + 10E, seen in both Raman and infrared spectra; and 3A2, seen in neither.", "Only a few kinds of bond are examined in naming a mode's motion, so it may also stretch others.", "The lines are at their harmonic, transverse frequencies. Stability away from Γ wasn't calculated. Intensities are areas, averaged over directions and for a mole of the formula as it's written. A relative one has the largest as 100, and is null where symmetry forbids the line. Brackets give the direction of the field that is absorbed. Only the main shares of the kinetic energy are given.", "The values leave out spin–orbit coupling.", "The remaining notes are on the crystal's structure and ground state.", "In an intermetallic compound, boride, carbide or silicide of a transition metal, the gap in r²SCAN can be too wide as well as too narrow."], "caution": "Some of these results are doubtful; see the notes after them.", "structure": {"cell": {"a": 5.924, "c": 11.856}, "sites": [["Nb", "8c", 0, 0, 0.2473], ["Co", "8d", 0.2622, 0.25, 0.125], ["In", "4a", 0, 0, 0], ["Sb", "4b", 0, 0, 0.5]], "relaxed_in": "r²SCAN", "starting_structure": "a calculated one from the Open Quantum Materials Database"}, "values": {"infrared_active_lines": 14, "strongest_line_cm-1": 260, "its_intensity_km_per_mol": 1772, "total_intensity_km_per_mol": 4803, "highest_polar_longitudinal_frequency_cm-1": 313, "lines": [{"frequency_cm-1": 94, "symmetry": "E (⊥ c)", "relative_intensity": 0, "raman_active": true, "kinetic_energy": "Sb 38%, Nb 32%, In 19%"}, {"frequency_cm-1": 97, "symmetry": "E (⊥ c)", "relative_intensity": 0, "raman_active": true, "kinetic_energy": "In 57%, Nb 30%"}, {"frequency_cm-1": 104, "symmetry": "B1", "relative_intensity": null, "raman_active": true, "kinetic_energy": "Nb 40%, In 36%, Sb 24%"}, {"frequency_cm-1": 112, "symmetry": "E (⊥ c)", "relative_intensity": 0, "raman_active": true, "kinetic_energy": "Sb 45%, Nb 36%, In 18%"}, {"frequency_cm-1": 152, "symmetry": "B2 (∥ c)", "relative_intensity": 0, "raman_active": true, "kinetic_energy": "Sb 45%, In 41%"}, {"frequency_cm-1": 155, "symmetry": "B1", "relative_intensity": null, "raman_active": true, "kinetic_energy": "Sb 48%, In 39%"}, {"frequency_cm-1": 189, "symmetry": "A2", "relative_intensity": null, "raman_active": false, "kinetic_energy": "Nb 91%"}, {"frequency_cm-1": 189, "symmetry": "A1", "relative_intensity": null, "raman_active": true, "kinetic_energy": "Nb 91%"}, {"frequency_cm-1": 199, "symmetry": "E (⊥ c)", "relative_intensity": 0, "raman_active": true, "kinetic_energy": "Co 47%, Nb 47%"}, {"frequency_cm-1": 207, "symmetry": "E (⊥ c)", "relative_intensity": 7, "raman_active": true, "kinetic_energy": "Nb 52%, In 31%, Sb 16%"}, {"frequency_cm-1": 208, "symmetry": "B2 (∥ c)", "relative_intensity": 4, "raman_active": true, "kinetic_energy": "Nb 52%, In 31%, Sb 16%"}, {"frequency_cm-1": 213, "symmetry": "E (⊥ c)", "relative_intensity": 0, "raman_active": true, "kinetic_energy": "Nb 54%, Co 41%"}, {"frequency_cm-1": 236, "symmetry": "E (⊥ c)", "relative_intensity": 18, "raman_active": true, "kinetic_energy": "Nb 38%, In 30%, Co 29%"}, {"frequency_cm-1": 241, "symmetry": "A1", "relative_intensity": null, "raman_active": true, "kinetic_energy": "Co 91%"}, {"frequency_cm-1": 241, "symmetry": "A2", "relative_intensity": null, "raman_active": false, "kinetic_energy": "Co 91%"}, {"frequency_cm-1": 245, "symmetry": "B1", "relative_intensity": null, "raman_active": true, "kinetic_energy": "Nb 59%, In 21%, Sb 19%"}, {"frequency_cm-1": 247, "symmetry": "E (⊥ c)", "relative_intensity": 54, "raman_active": true, "kinetic_energy": "Co 46%, Nb 28%"}, {"frequency_cm-1": 253, "symmetry": "E (⊥ c)", "relative_intensity": 0, "raman_active": true, "kinetic_energy": "Co 41%, Sb 29%, Nb 23%", "motion": "stretches Co–Sb"}, {"frequency_cm-1": 254, "symmetry": "B2 (∥ c)", "relative_intensity": 86, "raman_active": true, "kinetic_energy": "Co 78%", "motion": "stretches Co–Sb"}, {"frequency_cm-1": 260, "symmetry": "E (⊥ c)", "relative_intensity": 100, "raman_active": true, "kinetic_energy": "Co 51%, Nb 26%, Sb 23%", "motion": "stretches Co–Sb"}, {"frequency_cm-1": 271, "symmetry": "B1", "relative_intensity": null, "raman_active": true, "kinetic_energy": "Co 87%", "motion": "stretches Co–Sb"}, {"frequency_cm-1": 271, "symmetry": "B2 (∥ c)", "relative_intensity": 0, "raman_active": true, "kinetic_energy": "Co 87%", "motion": "stretches Co–Sb"}, {"frequency_cm-1": 284, "symmetry": "A2", "relative_intensity": null, "raman_active": false, "kinetic_energy": "Co 100%"}]}, "ground_state": {"method": "r²SCAN", "program": "dft", "energy_above_hull_meV_per_atom": 0, "magnetic_order": "none"}, "notes_on_the_results": {"notes": ["The second strongest line, at 254 cm⁻¹, is 86% as strong as the strongest, so a small error could make them change places.", "The Born charges, as means over directions and each element's atoms, are 4.28 for Nb, −5.93 for Co, 1.12 for In and 2.20 for Sb."]}, "run_times": {"this_property": ["r²SCAN DFPT Γ-point phonons, permittivity and Born charges with their ground state (12 atoms, 147 k-points, further k-points of its own for the field's response): 68 s on 16 vCPUs (AMD EPYC)."]}}